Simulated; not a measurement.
{"formula": "Ni3Pt4Sb", "space_group": "I4/mmm", "property": "optical response and colour of a metal", "method": {"name": "r²SCAN", "program": "dft", "known_error": "In our tests on 21 metals, its reflectance near 633 nm missed the measured one by 4 percentage points in the median, but by 19 to 28 in copper, TiN and AuAl₂, and in an earlier test by 38 in VN."}, "notes": ["The spectrum is that of independent particles, without local fields or spin–orbit coupling. The free electrons' damping isn't calculated, but taken as 0.1 eV. The transitions between bands are smeared by 0.1 eV, and their lifetimes, which would smooth peaks and dips, are left out.", "A reflectance is a flat surface's at normal incidence, and the colour is that of its mirror reflection in daylight. They and ε are means over polarisations. The film is free-standing and has that mean ε, and the sunlight is AM1.5G. The sphere is far smaller than the wavelength, and a value for a range is a mean over photon energy.", "These are the figures of the magnetic order that is given, and can change much with that order. The plasma energy and colour can be far off if the moments are false.", "The lowest plasmon is taken as the first energy at which ε₁ rises through zero with an ε₂ under 2, or under 5 if that zero is sharp.", "The remaining notes are on the crystal's structure and ground state.", "r²SCAN can give a metal moments that are too large, or that the real one lacks, and can choose the wrong order."], "caution": "The crystal's structure or ground state is in some doubt; see the notes after the results.", "values": {"unscreened_plasma_energy_of_free_electrons_eV": 4.51, "least_unscreened_plasma_energy_over_polarisations_eV": 4.32, "polarisation_of_plasmon_and_onset": "along c", "lowest_plasmon_eV": null, "interband_onset_eV": null, "reflectance_percent": {"450 nm": 58, "550 nm": 60, "633 nm": 62, "650 nm": 62}, "permittivity_at_633_nm": {"ε1": -5.7, "ε2": 27}, "interband_ε2": {"0.5 eV": 84, "0.75 eV": 56, "1 eV": 45, "1.25 eV": 35, "1.5 eV": 33, "2 eV": 26, "3 eV": 15, "5 eV": 6.6}, "plasmonic_quality_−ε1/ε2_at_633_nm": 0.21, "colour_CIELAB": {"L*": 82, "a*": 1, "b*": 2, "C*": 2}, "sunlight_absorbed_by_an_opaque_piece_percent": 36, "daylight_through_a_10_nm_film_percent": 18, "width_of_hyperbolic_range_eV": 0.0, "absorption_of_a_small_sphere_in_water_um2_per_um3": {"400 to 700 nm": 13, "700 to 1350 nm": 4.0}, "mean_interband_ε2_from_800_to_2500_nm": 48}, "structure": {"cell": {"a": 3.925, "c": 14.78}, "sites": [["Ni", "2a", 0, 0, 0], ["Ni", "4e", 0, 0, 0.2483], ["Pt", "8g", 0, 0.5, 0.1326], ["Sb", "2b", 0, 0, 0.5]], "relaxed_in": "r²SCAN", "starting_structure": "a calculated one from the Alexandria database"}, "ground_state": {"method": "r²SCAN", "program": "dft", "energy_above_hull_meV_per_atom": 60, "magnetic_order": "ferromagnetic", "kind_of_order_is_decided_in_this_method": false}, "notes_on_the_results": {"notes": ["The free electrons' plasma energy is 4.51 eV (4.3 across c and 4.9 along c). The plasmon is given for light polarised along c, where the crystal conducts best. That polarisation's ε₁ first rises through zero at 5.62 eV, but with an ε₂ of 5.0 that is too damped to count as a plasmon. That polarisation has no plasmon up to 24 eV.", "For light polarised along c, the ε₂ of the transitions between bands is already over 1 at 0.3 eV, the lowest energy that is looked at, so no onset is given.", "At 633 nm, depending on the polarisation, it reflects 65% across c and 57% along c, a contrast of 8 points.", "The absorption of a small sphere of it in water has no strong, clear peak between 0.5 and 5 eV, but rises to 73 μm² per μm³ by 5 eV. The sphere's plasmon needs ε₁ near −3.5 and a small ε₂.", "From 5.90 eV to 6.46 eV, ε₁ is negative for one polarisation and positive for another. But to count as hyperbolic it has to be larger in size than ε₂ in both, and no such range is 0.05 eV wide. Within that stretch it comes nearest at 6.17 eV, where ε is −0.29 + 6.6i across c and 0.31 + 6.9i along c.", "The remaining notes are on the crystal's structure and ground state.", "The magnetic order is undecided, since the lowest states are too close to rank with confidence."]}, "run_times": {"this_property": ["r²SCAN single point with independent-particle optics (8 atoms, 800 k-points, 400-point k-mesh for the optics, 145 bands, k·p interpolation between the k-points, spin-polarised): 2.8 min on 4 vCPUs (AMD EPYC)."]}}